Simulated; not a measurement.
{"formula": "Cu2WTe4", "space_group": "P-42m", "property": "dielectric response", "method": {"name": "r²SCAN perturbation theory for the field, and r²SCAN+rVV10 finite displacements for the vibrations, at 0 K", "program": "dft", "known_error": "In our tests against measurements, in r²SCAN, electronic permittivities over 5, in transition metals' compounds, were typically 16% too high (12 crystals), and static ones under 20 in those compounds were 13% off (10, mostly measured at room temperature)."}, "notes": ["In our tests on crystals that have gaps under 1.5 eV and no Pb or Bi, the electronic permittivity was up to 40% off.", "Our six compounds of Cu had electronic permittivities 15 to 38% too high.", "The indices and the reflectance, at normal incidence, hold well below the gap and above the vibrations, and the polarisability is by Clausius and Mossotti's relation. A single permittivity is a mean over directions, and the single index and the reflectance follow from the mean electronic permittivity. The principal indices are listed lowest first, and the birefringence is their spread.", "Tensors have x along a and y in the plane of a and b, and a Born tensor is that of the atom at its site's listed position, with a row for each direction of the field.", "The listed frequencies are harmonic, at Γ and transverse, with each degenerate set given once. Stability away from Γ wasn't calculated.", "The static permittivity is for a cell that keeps its shape, so it leaves out any part from a piezoelectric strain.", "The values leave out spin–orbit coupling.", "The remaining notes are on the crystal's structure and ground state.", "r²SCAN+rVV10 puts Cu's and Ag's filled d levels too high, so such a compound's gap is typically 0.6 to 1.1 eV too narrow, and can close."], "caution": "Some of these results are doubtful; see the notes after them.", "values": {"static_permittivity": 9.91, "electronic_permittivity": 9.19, "ionic_permittivity": 0.71, "refractive_index": 3.03, "principal_refractive_indices": [2.803, 3.14, 3.14], "birefringence": 0.337, "reflectance_below_the_gap": 0.254, "electronic_polarisability_Å3_per_formula_unit": 34.6, "static_permittivity_tensor": [[10.5, 0, 0], [0, 10.5, 0], [0, 0, 8.71]], "electronic_permittivity_tensor": [[9.86, 0, 0], [0, 9.86, 0], [0, 0, 7.86]], "born_charges_e": [{"site": "Cu", "mean": 0.03, "tensor": [[-0.06, 0, 0], [0, 0.11, 0], [0, 0, 0.06]]}, {"site": "W", "mean": 1.1, "tensor": [[1.49, 0, 0], [0, 1.49, 0], [0, 0, 0.32]]}, {"site": "Te", "mean": -0.29, "tensor": [[-0.38, -0.6, -1.1], [-0.6, -0.38, -1.1], [-0.67, -0.67, -0.11]]}], "infrared_active_frequencies_cm-1": [59, 72, 104, 153, 171, 179, 241, 248], "permittivity_that_each_adds": [0.09, 0.26, 0.19, 0.0, 0.01, 0.0, 0.15, 0.01], "other_optical_frequencies_cm-1": [65, 103, 138, 184, 195], "highest_polar_longitudinal_frequency_cm-1": 249}, "structure": {"cell": {"a": 5.734, "c": 6.03}, "sites": [["Cu", "2e", 0.5, 0, 0], ["W", "1a", 0, 0, 0], ["Te", "4n", 0.2499, 0.2499, 0.2611]], "relaxed_in": "r²SCAN+rVV10", "starting_structure": "a guess, made by putting other elements into another crystal's structure, and relaxing or resizing it with learned potentials"}, "ground_state": {"method": "r²SCAN+rVV10", "program": "dft", "energy_above_hull_meV_per_atom": 45, "magnetic_order": "none"}, "notes_on_the_results": {"notes": ["The least direct gap is only 0.83 eV in r²SCAN+rVV10, whose gaps are usually too narrow, so the electronic permittivity and the figures that grow with it may be too large. In our tests r²SCAN's ε∞ was 7% above measurement in GaAs, but 29% in Cu₂O, whose band edge has d states.", "Of the 0.71 that the ions add to the mean permittivity, 0.26 comes from the vibration at 72 cm⁻¹ (kinetic energy 77% Te and 22% W), 0.19 from that at 104 cm⁻¹ (67% Te, 21% W and 11% Cu) and 0.15 from that at 241 cm⁻¹ (45% Te, 43% W and 11% Cu). The polar vibrations' mean frequency, weighted by what each adds and taken over inverse squares, is 85 cm⁻¹.", "The lowest optical vibration's kinetic energy is 83% Te and 17% Cu, and the highest one's 49% Te, 40% W and 11% Cu.", "The remaining notes are on the crystal's structure and ground state.", "Another structure of this formula, one built by analogy with a form of Cu₂WSe₄, in space group I-42m, lies 10 meV per atom below the crystal."]}, "run_times": {"this_property": ["r²SCAN+rVV10 finite-difference Γ-point phonons with their ground state (7 atoms, 108 k-points): 58 s on 16 vCPUs (Intel Xeon).", "r²SCAN DFPT permittivity and Born charges with their ground state (7 atoms, 108 k-points, further k-points of its own for the field's response): 32 s on 16 vCPUs (Intel Xeon).", "Together these used 24 vCPU-minutes."]}}